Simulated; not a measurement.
{"material": "Cu₃Sb with Fe on 2 of 18 Cu sites", "family": "alloyed compounds of solder joints and wire bonds", "design": {"compound": "Cu3Sb", "pad_additive": "Fe", "pad_percent": 10, "solder_additive": "none", "solder_percent": 30}, "formula": "Cu8FeSb3", "started_from": "a structure of the plain compound from a list of calculated crystals, which a learned potential may have relaxed", "space_group_of_that_start": "Pmmn", "method": "r²SCAN, at 0 K, with the cell and atoms relaxed and without spin–orbit coupling", "check_against_measurements": {"summary": "For plain compounds the change of volume passed its check against diffraction, where differences between two missed by 1.6 percentage points (root mean square, 106 crystals), or 2.1 for those of Fe and Co (19). So did an additive's effect on it in alloys without Fe or Co, missing by 0.8 in 10 series. The heat was compared with calorimetry on 52 crystals, and on 11 additions, whose effects it missed by 3.7 kJ for each mole of atoms, against a bar of 2.5, and the energy above rivals is unchecked.", "properties": {"change of volume": {"bar": "missed, with an error in an additive's effect of 1.01 percentage points in alloys with Fe or Co, the only ones that missed, against a bar of 1 and 1.7 for predicting no change", "least_change_taken_as_resolved": "2.2 percentage points"}, "heat of reaction": {"bar": "missed, with an error in a change of 11 kJ for each mole of atoms, against a bar of 8 and 27 for predicting no change", "least_change_taken_as_resolved": "11.1 kJ/mol of atoms"}}}, "warnings": "The compound is in the lowest of the ordered structures that were tried, which isn't always the one that is known, and it may form only when hot or under pressure. Most measured compounds of Cu, Ni, Fe and Co give out more heat than is calculated, so a positive heat needn't mean that one doesn't form. The rivals are the elements and a list of binary compounds, calculated in the same way, with no solid solutions or ternary compounds. Phonons aren't tested.", "volume_change_on_forming_from_the_solid_elements_percent": -12.02, "heat_of_formation_kJ_per_mole_of_atoms": 12.41, "energy_above_its_rivals_kJ_per_mole_of_atoms": 12.41, "rivals_lowest_mixture_by_shares_of_the_atoms": {"Cu": 0.667, "Fe": 0.083, "Sb": 0.25}, "largest_move_of_an_atom_on_relaxing_angstrom": 0.13, "largest_strain_of_the_cells_shape_percent": 1.2, "passes_the_test_of_stability": true, "test_of_stability": "On relaxing, no atom moves by over 0.6 Å and the cell's shape strains by at most 12%. The crystal also lies at most 5 kJ for each mole of atoms above its rivals, or, if the compound without additives already lies above its own rivals, at most 5 kJ more than that.", "volume_cubic_angstrom_per_atom": 14.523, "density_g_per_cm3": 8.857, "structure_before_relaxing": {"cell_angstrom": [[6.5046, 0.0, 0.0], [2.8088, 6.2981, 0.0], [0.887, 1.3535, 8.3052]], "symbols": ["Cu", "Cu", "Cu", "Cu", "Cu", "Cu", "Sb", "Sb", "Cu", "Cu", "Cu", "Cu", "Cu", "Cu", "Sb", "Sb", "Cu", "Cu", "Cu", "Fe", "Cu", "Fe", "Sb", "Sb"], "fractional_positions": [[0.63555, 0.93223, 0.06777], [0.36445, 0.56777, 0.93223], [0.81805, 0.2151, 0.03315], [0.18195, 0.2849, 0.96685], [0.65022, 0.55076, 0.20098], [0.01645, 0.6159, 0.13235], [0.55999, 0.22, 0.78], [0.44001, 0.28, 0.22], [0.30221, 0.59889, 0.40111], [0.03112, 0.23444, 0.26556], [0.48472, 0.88177, 0.36649], [0.84862, 0.95157, 0.30018], [0.31689, 0.21743, 0.53432], [0.68311, 0.28257, 0.46568], [0.22666, 0.88667, 0.11333], [0.10667, 0.94666, 0.55334], [0.96888, 0.26556, 0.73444], [0.69779, 0.90111, 0.59889], [0.15138, 0.54844, 0.69982], [0.51528, 0.61823, 0.63351], [0.98355, 0.8841, 0.86765], [0.34978, 0.94924, 0.79902], [0.89333, 0.55334, 0.44666], [0.77334, 0.61333, 0.88667]]}, "structure_after_relaxing": {"cell_angstrom": [[6.576, -0.0274, 0.0663], [2.8131, 6.3281, 0.0303], [0.9758, 1.361, 8.3705]], "symbols": ["Cu", "Cu", "Cu", "Cu", "Cu", "Cu", "Sb", "Sb", "Cu", "Cu", "Cu", "Cu", "Cu", "Cu", "Sb", "Sb", "Cu", "Cu", "Cu", "Fe", "Cu", "Fe", "Sb", "Sb"], "fractional_positions": [[0.63809, 0.9321, 0.06445], [0.34897, 0.56591, 0.93518], [0.82145, 0.21555, 0.03725], [0.17913, 0.28318, 0.96786], [0.65426, 0.54624, 0.20264], [0.00955, 0.61536, 0.13354], [0.55705, 0.22345, 0.77667], [0.43841, 0.27949, 0.21746], [0.30848, 0.59748, 0.40429], [0.03245, 0.23038, 0.26915], [0.48517, 0.88002, 0.3629], [0.84912, 0.94959, 0.2941], [0.31292, 0.22257, 0.53279], [0.68032, 0.28448, 0.46188], [0.23019, 0.88489, 0.11105], [0.10855, 0.94502, 0.55754], [0.97183, 0.26362, 0.7411], [0.69751, 0.91169, 0.58767], [0.1542, 0.54449, 0.70033], [0.51247, 0.63066, 0.64335], [0.98449, 0.88747, 0.87126], [0.36248, 0.9373, 0.79308], [0.88867, 0.55355, 0.44889], [0.77424, 0.6155, 0.88558]]}, "additives_sites": "One ordered arrangement, the lowest that the learned potential PET-MAD found on relaxing candidates. It also gave the starting volume.", "moments_from_a_parallel_start_bohr_magnetons": [0.0, -0.01, -0.01, -0.01, -0.01, -0.0, -0.01, -0.0, -0.0, -0.01, -0.01, 0.0, -0.01, -0.0, -0.01, 0.0, 0.0, -0.0, -0.01, 2.69, -0.01, 2.69, -0.01, -0.01], "unused_percentage": "Where the design's additive is \"none\", nothing is added, and the percentage beside it has no effect.", "run_times": ["search of arrangements with the learned potential PET-MAD (24 atoms): 54 s on 16 vCPUs (AMD EPYC).", "r²SCAN relaxation of the cell, 2 runs (24 atoms): 4,385 to 5,060 s each on 16 vCPUs (Intel Xeon).", "r²SCAN relaxation of the cell, 2 runs (24 atoms): 2,180 to 3,766 s each on 60 vCPUs (Intel Xeon)."]}